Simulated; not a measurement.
{"formula": "SrMgF4", "space_group": "P2_1", "property": "relaxed structure and ground state", "method": {"name": "revPBE", "program": "dft", "in_general": "The crystal is relaxed with density functional theory in a plane-wave PAW code, using revPBE, a GGA functional, with spin. DFT starts from a learned potential's guess (PET-MAD or PET-OMat) where that lies near the starting structure, and from the starting structure too where the guess goes far. A few collinear magnetic orders are tried wherever a moment survives, and the relaxation keeps the starting symmetry unless such an order lowers it. All this is at 0 K, for perfectly ordered crystals, without zero-point energy, spin–orbit coupling, a Hubbard U or long-range dispersion forces."}, "values": {"volume_Å3_per_atom": 14.53, "density_g_per_cm3": 3.58, "formation_energy_eV_per_atom": -3.581, "band_gap_eV": 6.74, "least_direct_gap_eV": 6.74, "magnetic_order": "none"}, "structure": {"cell": {"a": 7.843, "b": 17.251, "c": 7.997, "beta": 104.74}, "sites": [["Sr", "2a", 0.1611, 0, 0.1625], ["Sr", "2a", 0.1392, 0.6686, 0.6605], ["Sr", "2a", 0.1649, 0.3346, 0.667], ["Sr", "2a", 0.189, 0.6818, 0.1689], ["Sr", "2a", 0.1913, 0.0126, 0.677], ["Sr", "2a", 0.2184, 0.353, 0.18], ["Mg", "2a", 0.3287, 0.8581, 0.4572], ["Mg", "2a", 0.3335, 0.8558, 0.9573], ["Mg", "2a", 0.3328, 0.1905, 0.9595], ["Mg", "2a", 0.3403, 0.1914, 0.4577], ["Mg", "2a", 0.3412, 0.5234, 0.4629], ["Mg", "2a", 0.3417, 0.5241, 0.9598], ["F", "2a", 0.0937, 0.9187, 0.8809], ["F", "2a", 0.1019, 0.5851, 0.3847], ["F", "2a", 0.1012, 0.9226, 0.4185], ["F", "2a", 0.0986, 0.2555, 0.923], ["F", "2a", 0.1151, 0.2591, 0.3795], ["F", "2a", 0.1094, 0.588, 0.919], ["F", "2a", 0.1666, 0.7631, 0.4316], ["F", "2a", 0.1707, 0.0984, 0.4068], ["F", "2a", 0.1736, 0.4317, 0.9026], ["F", "2a", 0.1894, 0.0934, 0.9346], ["F", "2a", 0.2055, 0.4259, 0.4466], ["F", "2a", 0.2111, 0.7557, 0.9077], ["F", "2a", 0.283, 0.1953, 0.6945], ["F", "2a", 0.2853, 0.8554, 0.1959], ["F", "2a", 0.3262, 0.5479, 0.7079], ["F", "2a", 0.3406, 0.5026, 0.2101], ["F", "2a", 0.361, 0.8732, 0.7143], ["F", "2a", 0.3651, 0.2017, 0.2153], ["F", "2a", 0.4245, 0.9702, 0.4518], ["F", "2a", 0.4313, 0.9657, 0.0113], ["F", "2a", 0.4288, 0.3039, 0.9615], ["F", "2a", 0.4402, 0.6316, 0.444], ["F", "2a", 0.4513, 0.2982, 0.5101], ["F", "2a", 0.4488, 0.6297, 0.0362]], "relaxed_in": "revPBE", "starting_structure": "a measured one from the Crystallography Open Database", "before_relaxation": {"space_group": "P2_1", "cell": {"a": 7.493, "b": 16.925, "c": 7.825, "beta": 105.04}, "sites": [["Sr", "2a", 0.1619, 0, 0.1651], ["Sr", "2a", 0.1635, 0.6701, 0.6649], ["Sr", "2a", 0.1692, 0.3342, 0.6655], ["Sr", "2a", 0.1836, 0.6773, 0.1689], ["Sr", "2a", 0.2084, 0.0159, 0.6802], ["Sr", "2a", 0.2217, 0.3509, 0.1805], ["Mg", "2a", 0.329, 0.8571, 0.4579], ["Mg", "2a", 0.3296, 0.8553, 0.9568], ["Mg", "2a", 0.3317, 0.1908, 0.9597], ["Mg", "2a", 0.3367, 0.1904, 0.4568], ["Mg", "2a", 0.3366, 0.5228, 0.4621], ["Mg", "2a", 0.3408, 0.523, 0.9577], ["F", "2a", 0.0934, 0.9186, 0.8749], ["F", "2a", 0.0952, 0.5835, 0.3906], ["F", "2a", 0.0993, 0.922, 0.4246], ["F", "2a", 0.1006, 0.2561, 0.9221], ["F", "2a", 0.1079, 0.2565, 0.3804], ["F", "2a", 0.1103, 0.5874, 0.9095], ["F", "2a", 0.1631, 0.7637, 0.4274], ["F", "2a", 0.1717, 0.0972, 0.4035], ["F", "2a", 0.1715, 0.4314, 0.9036], ["F", "2a", 0.1778, 0.0958, 0.9344], ["F", "2a", 0.2035, 0.4248, 0.4416], ["F", "2a", 0.2036, 0.7564, 0.9114], ["F", "2a", 0.2838, 0.1893, 0.6962], ["F", "2a", 0.2872, 0.8586, 0.1963], ["F", "2a", 0.3337, 0.5418, 0.7102], ["F", "2a", 0.3437, 0.5101, 0.2099], ["F", "2a", 0.3753, 0.867, 0.719], ["F", "2a", 0.3776, 0.2042, 0.2174], ["F", "2a", 0.4252, 0.97, 0.4613], ["F", "2a", 0.4286, 0.966, 0.0008], ["F", "2a", 0.4302, 0.3029, 0.9537], ["F", "2a", 0.4351, 0.6329, 0.4534], ["F", "2a", 0.4467, 0.297, 0.5192], ["F", "2a", 0.4481, 0.6293, 0.0251]]}}, "measured": ["Measured at 298 K: a = 7.493 Å, b = 16.925 Å, c = 7.825 Å and β = 105.04° (Ishizawa et al., Acta Crystallographica C, 2001; COD 2012071). The relaxed volume is 9.2% larger. In the measured cell, the relaxed fractional coordinates put every atom within 0.18 Å of its measured place."], "notes_on_the_results": {"notes": ["Relaxed SrMgF₄: space group P2_1, 72 atoms in the primitive cell, 14.53 Å³ per atom, 3.58 g/cm³", "Neighbours: Sr1 and Sr3 have 9 F at 2.44 to 2.91 Å. Sr2 has 7 F at 2.43 to 2.65 Å [2 more F at 3.33 to 3.41 Å]. Sr4 has 8 F (7 at 2.49 to 2.70 and 1 at 3.08 Å) [2 more F at 3.25 to 3.30 Å]. Sr5 has 9 F at 2.49 to 3.23 Å [1 more F at 3.37 Å]. Sr6 has 10 F at 2.50 to 3.21 Å [1 more F at 3.67 Å]. Mg1, Mg2, Mg3, Mg4, Mg5 and Mg6 have 6 F at 1.97 to 2.12 Å [MgF₆ octahedron, angles 78 to 101°]. F1, F2, F3, F4, F5, F6, F7, F8 and F9 have 1 Mg at 2.04 to 2.12 Å and 3 Sr at 2.49 to 2.80 Å. F10, F11 and F12 have 1 Mg at 1.97 to 2.00 Å and 2 Sr at 2.43 to 2.50 Å. F13, F14 and F17 have 2 Mg at 2.02 to 2.06 Å (157 to 160° apart) and 2 Sr (1 at 2.56 to 2.73 and 1 at 3.08 to 3.23 Å). F15, F16, F22 and F24 have 2 Mg at 1.99 to 2.05 Å (139 to 159° apart) and 1 Sr at 2.52 to 2.74 Å. F18 has 2 Mg at 2.01 Å (164° apart) and 1 Sr at 2.84 Å. F19, F20, F21 and F23 have 2 Mg at 1.97 to 2.09 Å (136 to 145° apart) and 2 Sr at 2.73 to 2.97 Å. The shortest Sr–Mg distance is 3.42 Å, Mg–Mg 3.77 Å and Sr–Sr 3.96 Å.", "Formation energy: −3.581 eV per atom, from fcc Sr (space group Fm-3m, ferromagnetic in revPBE, unlike the real metal), hcp Mg (space group P6_3/mmc) and F₂ molecules.", "Magnetism: no moments survive from a start with parallel spins.", "Band gap (revPBE): 6.74 eV, direct, at Γ."]}, "run_times": {"this_calculation": ["The learned potential PET-MAD, first guess at the structure, which DFT may not use (72 atoms): 14 s on 4 vCPUs (Intel Xeon).", "revPBE single point, 2 runs (72 atoms): 50 s (48 k-points) and 73 s (12 k-points, spin-polarised) on 16 vCPUs.", "revPBE relaxation (72 atoms, 12 k-points, 6 steps): 68 s on 16 vCPUs (AMD EPYC).", "revPBE single point with band energies, 2 runs (72 atoms, 12 k-points): 59 s (bands at 5 k-points) and 3.4 min (bands at 42 k-points) on 16 vCPUs.", "Together these used 2.0 vCPU-hours."]}}